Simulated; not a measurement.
{"formula": "Cs2(UO2)2(SeO4)3", "space_group": "P-42_1m", "property": "Bader charges", "method": {"name": "r²SCAN, with Bader's analysis of the density", "program": "our DFT code", "known_error": "In our tests on over 100 crystals, our DFT code's and VASP's mean charges of an element differed by 0.01 e in the median, and by about 0.3 e at most, in perchlorates, where our DFT code's match a calculation with all the electrons."}, "notes": ["Sites are numbered by element in the order of the structure's list, and are given only where an element's atoms differ by 0.05 e or more.", "A Bader charge is not an oxidation state: in a salt it's usually smaller, and in an alloy it also counts how the atoms share the space.", "Our own script averages the atoms' charges, and gives any maximum of the density on a bond between two like atoms of a non-metal or metalloid to those atoms.", "The values leave out spin–orbit coupling.", "The remaining notes are on the crystal's structure and ground state.", "Where empty 5f levels set the gap, that in r²SCAN can be far narrower than a hybrid functional's, and we haven't tested it against measurement.", "With spin–orbit coupling a gap in r²SCAN is usually too narrow, so it needn't be nearer the real one than the gap without."], "caution": "The crystal's structure or ground state is in some doubt; see the notes after the results.", "values": {"mean_charges_e": {"Cs": 0.94, "U": 3.12, "Se": 2.99, "O": -1.07}, "charges_of_unlike_sites_e": {"Se1": 3.03, "Se2": 2.97, "O1": -0.89, "O2": -1.08, "O3": -0.92, "O4": -1.12, "O5": -1.14, "O6": -1.13}, "mean_basin_volumes_Å3": {"Cs": 38.8, "U": 14.7, "Se": 8.5, "O": 17.1}}, "structure": {"cell": {"a": 9.937, "c": 8.285}, "sites": [["Cs", "2a", 0, 0, 0], ["Cs", "2c", 0, 0.5, 0.1566], ["U", "4e", 0.1972, 0.6972, 0.6502], ["Se", "2b", 0, 0, 0.5], ["Se", "4e", 0.3306, 0.8306, 0.2516], ["O", "4e", 0.1155, 0.6155, 0.4883], ["O", "4e", 0.2302, 0.7302, 0.1578], ["O", "4e", 0.2786, 0.7786, 0.8143], ["O", "4e", 0.3183, 0.8183, 0.4497], ["O", "8f", 0.0101, 0.3003, 0.8001], ["O", "8f", 0.0829, 0.1005, 0.3787]], "relaxed_in": "r²SCAN", "starting_structure": "a measured one from the Crystallography Open Database"}, "ground_state": {"method": "r²SCAN", "program": "our DFT code", "energy_above_hull_meV_per_atom": 0, "magnetic_order": "none"}, "notes_on_the_results": {"notes": ["The remaining notes are on the crystal's structure and ground state.", "The ground state's band edges weren't searched for again with spin–orbit coupling, so its gap with that may be too wide."]}, "run_times": {"this_property": ["Our DFT code, r²SCAN single point with Bader charges (46 atoms, 54 k-points): 43 s on 16 vCPUs (AMD EPYC)."]}}